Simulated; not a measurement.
{"formula": "Nb6GeSb", "space_group": "Pm-3", "property": "orbital make-up of the electronic states", "method": {"name": "r²SCAN, with Löwdin's projections of the states", "program": "our DFT code", "known_error": "In our tests on 61 crystals, our DFT code and VASP agreed within 0.05 eV on a centre and 1 point on a share nine times in ten, but another choice of orbitals often changes a share by 10 to 60% of itself, and typically moves a centre by 0.1 eV, or by 0.3 for an early metal's d and 0.7 for a metal's p."}, "notes": ["Our DFT code projects the states on free atoms' orbitals, made orthogonal by Löwdin's method, and our own script averages over energy, so counts and shares are approximate.", "A shell's centre is the mean energy of the middle 80% of its filled states, over all its element's atoms, and its marks are the means around their 10% and 90% points. Its count includes its share of the bonds, so a formally empty shell has one too.", "Energies are from the Fermi level, and states are counted down to −17 eV. A shell may have gaps between its marks, so its centre is a mean and needn't be a level. Weight in a distant band can pull a mark far out, and the centre too.", "Densities of states are of both spins, and are converged to about 5%, except beside narrow peaks and in dips. Those at the Fermi level are averaged over about 0.1 eV, so beside a steep edge they take in its tail.", "The rest of the states lies in shells that aren't named, such as most elements' outer s, or in no orbital, as between the atoms. Most metals' empty p shells aren't projected on, so their neighbours' counts and shares take in part of that weight.", "These states are calculated without spin–orbit coupling, which would split Sb 5p."], "values": {"filled_shells": {"Nb 4d": {"electrons_per_atom": 4.3, "centre_eV": -1.83, "lower_mark_eV": -4.5, "upper_mark_eV": -0.3}, "Ge 4s": {"electrons_per_atom": 1.3, "centre_eV": -9.14, "lower_mark_eV": -9.3, "upper_mark_eV": -6.6}, "Ge 4p": {"electrons_per_atom": 2.9, "centre_eV": -3.15, "lower_mark_eV": -4.7, "upper_mark_eV": -1.0}, "Sb 5s": {"electrons_per_atom": 1.3, "centre_eV": -10.67, "lower_mark_eV": -11.0, "upper_mark_eV": -7.9}, "Sb 5p": {"electrons_per_atom": 3.3, "centre_eV": -4.22, "lower_mark_eV": -5.3, "upper_mark_eV": -1.5}}, "states_at_the_fermi_level_per_eV_per_atom": 1.23, "mean_states_per_eV_per_atom_in_ranges_from_the_fermi_level": {"−1.5 to 0 eV": 1.05, "−0.3 to 0 eV": 1.52, "0 to 0.3 eV": 0.52, "0 to 1.5 eV": 0.44}, "shares_at_the_fermi_level_percent": {"Nb 4d": 87, "Ge 4p": 2, "Sb 5p": 2, "the rest": 9}, "states_at_the_fermi_level_per_eV_per_atom_of_its_element": {"Nb 4d": 1.43, "Ge 4s": 0.038, "Ge 4p": 0.23, "Sb 5s": 0.03, "Sb 5p": 0.17}}, "structure": {"cell": {"a": 5.217}, "sites": [["Nb", "6f", 0.2469, 0, 0.5], ["Ge", "1a", 0, 0, 0], ["Sb", "1b", 0.5, 0.5, 0.5]], "relaxed_in": "r²SCAN", "starting_structure": "a calculated one, made by putting other elements into a structure from the Materials Project or the Crystallography Open Database and relaxing it with the learned potential PET-OMat"}, "ground_state": {"method": "r²SCAN", "program": "our DFT code", "energy_above_hull_meV_per_atom": 40, "magnetic_order": "none"}, "notes_on_the_results": {"notes": ["Within 1.5 eV of the Fermi level the density of states, per eV and atom and averaged over about 0.1 eV, is highest (1.54) at −0.10 eV. It stays above half of that from −0.93 to +0.08 eV. Within 1.5 eV of the Fermi level it is lowest (0.23) at +0.35 eV."]}, "run_times": {"this_property": ["Our DFT code, r²SCAN single point with density of states (8 atoms, 7×7×7 k-mesh, 13×13×13 k-mesh for the density of states): 25 s on 4 vCPUs (AMD EPYC)."]}}